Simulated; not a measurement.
{"formula": "Sr3Ca", "space_group": "Pm-3m", "property": "plasma frequency and Fermi velocity", "method": {"name": "r²SCAN", "program": "The DFT code and BoltzTraP2 26.3.1", "known_error": "In our tests on 28 metals, its plasma frequencies missed the measured ones by 13% in the median and were mostly too high, most of all in the magnets Fe and FeSn, at 1.7 and 2.6 times the measured."}, "notes": ["BoltzTraP2 interpolated the bands from 110 irreducible k-points. The sums over the Fermi surface are at 300 K, without spin–orbit coupling. The plasma frequency is Drude's, unscreened. All electrons are taken to have one mean free path λ, which isn't calculated. Correlations that make electrons heavier are left out.", "These are the figures of the magnetic order that is given, and can change much with that order."], "caution": "The crystal's structure or ground state is in some doubt; see the notes after the results.", "structure": {"cell": {"a": 5.971}, "sites": [["Sr", "3c", 0, 0.5, 0.5], ["Ca", "1a", 0, 0, 0]], "relaxed_in": "r²SCAN", "starting_structure": "a calculated one from the Alexandria database"}, "values": {"plasma_frequency_eV": 3.18, "rms_fermi_velocity_1e5_m_per_s": 5.2, "resistivity_times_mean_free_path_1e-16_ohm_m2": 26.9}, "ground_state": {"method": "r²SCAN", "program": "dft", "energy_above_hull_meV_per_atom": 21, "magnetic_order": "ferromagnetic", "kind_of_order_is_decided_in_this_method": false}, "notes_on_the_results": {"notes": ["The mean plasma frequency is 2.30 eV for the majority spin and 2.19 eV for the minority spin, which add in squares. In these sums the two spins have 0.35 and 0.41 states per eV and atom, with root-mean-square velocities of 5.56 and 4.87 × 10⁵ m/s. With one relaxation time, the current's spin polarisation is 5%, in favour of the majority spin.", "The remaining notes are on the crystal's structure and ground state.", "The magnetic order is undecided, since no order with opposed spins was tried. DFT often gives a metal weak moments that the real one lacks, so this one's may not be real."]}, "run_times": {"this_property": ["r²SCAN single point with band energies, 2 runs (4 atoms, 11×11×11 k-mesh, spin-polarised): 58 s (bands at 28 k-points) and 68 s (bands at 56 k-points) on 4 vCPUs (Intel Xeon).", "r²SCAN single point with band energies, 3 runs (4 atoms, 11×11×11 k-mesh, spin-polarised): from 8 s to 22 s (both of those: bands at 320 k-points) on 16 vCPUs, summing to 47 s.", "BoltzTraP2, band interpolation and Boltzmann transport, 3 runs (4 atoms, 13 bands): from 6 s (28 irreducible k-points) to 8 s (110 irreducible k-points) on 4 vCPUs (AMD EPYC), summing to 21 s.", "Together these used 22 vCPU-minutes."]}}